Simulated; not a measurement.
{"formula": "Ti2N", "space_group": "P4_2/mnm", "property": "electron–phonon coupling and superconductivity", "method": {"name": "Harmonic phonons and their coupling to the electrons by linear response in r²SCAN, without spin–orbit coupling, and then the isotropic Eliashberg equations, with an assumed μ* of 0.13, the conventional value (arXiv:cond-mat/9604124), which we take at the phonons' root mean square energy", "program": "dft", "known_error": "In our tests on 39 superconductors it gave 0.3 to 5.5 times the measured transition temperature, and typically 1.3 times, on 20 its λ was typically 1.5 times the value inferred from experiment, and a few metals that hardly superconduct, or don't, got transitions of up to 12 K."}, "notes": ["The mesh of phonons stands for a supercell 12 Å wide. The electrons' smearing of 0.4 eV, with which the phonons were calculated, can hide a weak charge-density wave.", "A transition temperature of zero means that none was found down to 0.1 K.", "Our own script gets the gap at 0 K, which is Δ and not 2Δ, from the isotropic transition by Mitrović's fit, the coherence length from that gap, and the penetration depth from λ and the plasma energy, as means over directions for a crystal without defects."], "caution": "Some of these results are doubtful; see the notes after them.", "values": {"electron_phonon_coupling_lambda": 0.36, "lambda_by_the_element_that_moves": {"Ti": 0.28, "N": 0.07}, "three_lowest_branches_share_of_lambda_percent": 23, "most_strongly_coupled_share_of_the_zone_that_gives_half_of_lambda_percent": 31, "superconducting_temperature_K": 0.23, "superconducting_temperature_at_other_mu_star_K": {"0.10": 0.72, "0.16": 0}, "superconducting_temperature_anisotropic_K": 0.37, "superconducting_temperature_by_mcmillans_formula_K": 0.27, "superconducting_temperature_by_allen_and_dynes_formula_K": 0.27, "superconducting_gap_meV": 0.035, "london_penetration_depth_nm": 58, "coherence_length_nm": 1700, "sommerfeld_coefficient_with_phonon_enhancement_mJ_per_K2_per_mol_of_formula_units": 4.3, "states_of_both_spins_at_fermi_level_per_eV_per_atom": 0.45, "plasma_energy_eV": 3.9, "root_mean_square_fermi_speed_1e6_m_per_s": 0.4, "coupling_weighted_logarithmic_mean_phonon_energy_meV": 34, "coupling_weighted_root_mean_square_phonon_energy_meV": 41, "lambda_times_mean_square_phonon_energy_meV2": 610, "phonon_energy_below_which_half_of_lambda_lies_meV": 32, "highest_phonon_energy_meV": 80}, "structure": {"cell": {"a": 4.935, "c": 3.022}, "sites": [["Ti", "4f", 0.2968, 0.2968, 0], ["N", "2a", 0, 0, 0]], "relaxed_in": "r²SCAN", "starting_structure": "a measured one from the Crystallography Open Database"}, "ground_state": {"method": "r²SCAN", "program": "dft", "energy_above_hull_meV_per_atom": 0, "magnetic_order": "none"}, "notes_on_the_results": {"notes": ["The anisotropic transition temperature is from equations that let the gap vary over the Fermi surface, and follow the density of states away from the Fermi level. At a quarter of that temperature, the middle 90% of the states at the Fermi level have gaps of 0.023 to 0.069 meV, a spread of 92% of their mean. With a transition under 1 K, that spread is unsure, and isn't among the values.", "With an eighth of the points on the mesh for the Fermi surface, λ comes out 2% lower, and the transition within 0.1 K. The full mesh's density of states is within 3% of the converged one. The phonons' own mesh wasn't refined."]}, "run_times": {"this_property": ["r²SCAN single point, 2 runs (6 atoms): 5 s (128 k-points) and 8 s (1,100 k-points) on 4 vCPUs (AMD EPYC).", "r²SCAN relaxation (6 atoms, 504 k-points, 3 steps): 8 s on 4 vCPUs (AMD EPYC).", "r²SCAN DFPT electron–phonon coupling with its ground state, Boltzmann resistivity and Eliashberg equations (6 atoms, 432 k-points, 16-point q-mesh, 11,664-point fine k- and q-mesh): 20 min on 16 vCPUs (AMD EPYC).", "Together these used 5.3 vCPU-hours."]}}